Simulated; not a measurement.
{"formula": "Sc4Ag3", "space_group": "I4/mmm", "property": "electric field gradients and quadrupole couplings", "method": {"name": "r²SCAN", "program": "dft", "known_error": "In our tests on 74 crystals, none a known magnet or with a U, 83 quadrupole couplings lay typically 10% from the measured ones, but small ones can be far off, and in four salts with nearly degenerate d orbitals Fe's Mössbauer splittings were mostly 1.6 to 3 times too large."}, "notes": ["The gradients are for atoms at rest. Vzz is the tensor's principal value of largest size. A coupling is the size of eQVzz/h, for the isotope's tabulated quadrupole moment Q (Stone, IAEA, INDC(NDS)-0833, 2021). A site's number counts its element's sites in the structure's order.", "The gradients are those of the magnetic state, whose order, uneven filling of the orbitals or slight distortion can give a site a gradient or an asymmetry that the structure's symmetry forbids. Where it makes a site's atoms differ, the largest is given. An NQR line leaves out the hyperfine field of that order, which would split it.", "The remaining notes are on the crystal's structure and ground state.", "r²SCAN can give a metal moments that are too large, or that the real one lacks, and can choose the wrong order."], "caution": "Some of these results are doubtful; see the notes after them.", "values": {"sites": {"Sc1": {"Vzz_1e21_V_per_m2": 1.52, "asymmetry": 0.0, "Vzz_axis": "along c (towards a neighbouring Ag)", "isotope": "45Sc", "quadrupole_coupling_size_MHz": 8.11, "highest_NQR_line_MHz": 1.74}, "Sc2": {"Vzz_1e21_V_per_m2": 0.11, "asymmetry": 0.0, "Vzz_axis": "along c", "isotope": "45Sc", "quadrupole_coupling_size_MHz": 0.588, "highest_NQR_line_MHz": 0.126}, "Ag1": {"Vzz_1e21_V_per_m2": -5.24, "asymmetry": 0.0}, "Ag2": {"Vzz_1e21_V_per_m2": -5.26, "asymmetry": 0.0}}}, "structure": {"cell": {"a": 3.487, "c": 23.963}, "sites": [["Sc", "4e", 0, 0, 0.1566], ["Sc", "4e", 0, 0, 0.4301], ["Ag", "2a", 0, 0, 0], ["Ag", "4e", 0, 0, 0.2825]], "relaxed_in": "r²SCAN", "starting_structure": "a calculated one from the Alexandria database"}, "ground_state": {"method": "r²SCAN", "program": "dft", "energy_above_hull_meV_per_atom": 47, "magnetic_order": "ferromagnetic", "kind_of_order_is_decided_in_this_method": false}, "notes_on_the_results": {"notes": ["At Sc2, a coarser mesh of k-points changes the gradient by 6%.", "At Ag1 and Ag2, a coarser mesh of k-points may change the gradient by up to a quarter, or by 0.04 × 10²¹ V/m² where it is small.", "The remaining notes are on the crystal's structure and ground state.", "The magnetic order is undecided, since the lowest states are too close to rank with confidence."]}, "run_times": {"this_property": ["r²SCAN single point with electric field gradients, 2 runs (7 atoms, spin-polarised): 29 s (1,323 k-points) and 34 s (3,125 k-points) on 16 vCPUs (AMD EPYC)."]}}